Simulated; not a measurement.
{"material": "amorphous Si₆₆Ca₃₄ oxynitride with 59% N", "nominal_atomic_percent": {"Ca": 14.9, "N": 33.14, "O": 23.03, "Si": 28.92}, "how_its_cells_were_made": "The learned potential PET-MAD-S 1.6 cooled 6 melts of about 103 atoms (starting temperature 3400 to 4400 K) at 75 to 96 K/ps, with its pressure corrected to DFT's, to 45% of their starting temperature, and then to 300 K in a few ps. VASP, in r²SCAN+rVV10 without spin, then relaxed each glass's atoms and volume at 0 K. Springs kept the hot anions from pairing. So fast a quench leaves more disorder than a real glass has, and the composition may really crystallise or unmix.", "cell": "Number 5 of 6. One cell's values scatter about the glass's.", "atoms_in_the_cell": {"Ca": 16, "N": 34, "O": 23, "Si": 29}, "structure": {"method": "A learned potential's quench, last relaxed in r²SCAN+rVV10 by our DFT code.", "cubic_cell_side_angstrom": 10.996, "positions_angstrom": {"Ca": [[0.87, 7.46, 9.35], [5.73, 10.12, 1.98], [5.38, 3.43, 7.43], [9.57, 5.15, 5.9], [2.79, 10.91, 7.84], [9.09, 9.99, 3.01], [6.6, 0.09, 8.82], [5.87, 6.59, 1.51], [2.4, 1.9, 2.24], [8.19, 3.81, 2.3], [5.33, 7.98, 6.8], [2.45, 3.61, 8.79], [10.5, 10.34, 7.56], [9.16, 1.08, 0.01], [3.41, 6.59, 4.29], [0.5, 5.18, 2.84]], "N": [[2.44, 10.99, 0.55], [3.35, 6.18, 1.92], [3.35, 8.81, 5.5], [4.59, 8.41, 0.86], [7.09, 3.08, 0.33], [7.07, 10.81, 4.19], [6.08, 2.07, 2.7], [5.3, 0.89, 0.25], [5.24, 7.39, 9.23], [10.27, 5.97, 8.06], [6.34, 5.23, 9.54], [6.58, 1.59, 6.44], [9.12, 2.81, 6.41], [0.37, 1.91, 0.06], [2.24, 0.48, 5.17], [4.44, 3.47, 1.53], [0.42, 9.46, 5.25], [9.73, 8.61, 8.88], [4.33, 10.08, 9.44], [6.83, 4.28, 5.91], [2.95, 1.54, 9.64], [3.5, 10.23, 2.95], [1.59, 8.45, 1.67], [8.3, 2.39, 4.17], [8.91, 4.86, 10.24], [0.73, 10.89, 2.79], [3.6, 4.98, 10.37], [1.14, 6.98, 5.15], [7.94, 7.42, 10.58], [10.64, 6.72, 0.54], [8.11, 5.98, 4.26], [3.73, 2.88, 4.22], [10.08, 7.73, 3.19], [1.81, 3.96, 1.41]], "O": [[7.41, 8.24, 2.61], [1.57, 8.67, 7.55], [3.44, 2.22, 6.92], [4.09, 5.24, 7.82], [0.86, 10.96, 9.14], [9.89, 9.21, 0.75], [10.22, 3.89, 1.48], [7.64, 3.05, 8.67], [5.49, 6.6, 5.09], [4.6, 0.32, 5.28], [10.28, 3.19, 8.61], [7.92, 10.17, 10.38], [8.99, 0.84, 8.47], [10.75, 3.67, 4.45], [7.67, 7.11, 7.86], [9.6, 7.71, 6.13], [5.85, 4.72, 3.39], [8.28, 0.75, 2.02], [0.62, 4.56, 10.09], [2.82, 7.76, 10.35], [10.53, 0.94, 5.02], [6.32, 9.94, 6.79], [8.3, 6.0, 1.71]], "Si": [[3.46, 1.74, 5.39], [0.47, 3.52, 0.5], [1.75, 8.42, 5.98], [7.4, 1.21, 3.31], [3.87, 0.39, 10.53], [10.25, 4.72, 9.19], [4.96, 3.3, 3.17], [9.01, 2.37, 8.02], [2.06, 10.12, 2.01], [7.44, 4.01, 10.02], [4.63, 5.67, 9.29], [10.74, 7.91, 4.85], [0.76, 10.97, 4.46], [3.28, 4.68, 0.99], [9.07, 6.23, 0.26], [8.88, 8.9, 10.34], [6.91, 6.85, 9.32], [8.41, 7.06, 3.05], [3.43, 10.25, 4.6], [9.34, 7.38, 7.78], [7.52, 2.77, 5.71], [6.58, 5.45, 4.76], [6.31, 0.11, 5.68], [3.04, 7.62, 1.06], [10.91, 8.06, 1.5], [9.86, 2.42, 4.91], [1.48, 0.89, 10.33], [4.33, 8.56, 10.16], [5.7, 2.34, 0.97]]}}, "density": {"method": "The volume that VASP's r²SCAN+rVV10 gave after the learned potential's quench.", "known_error": "It was 4% from the measured density (root mean square) in 45 oxide glasses and dense films.", "g_per_cm3": 2.87}, "thermal_conductivity": {"method": "Calculated by the harmonic theory of Allen and Feldman, in r²SCAN+rVV10 without spin, by our plane-wave PAW DFT code. That relaxed the cell's atoms again at its volume, to 0.003 eV/Å, and found its force constants by perturbation theory, at 500 eV and Γ. They were interpolated to 4×4×4 wavevectors, with the long-ranged forces of the Born charges. A mode's diffusivity sums its couplings to the others by the heat flux, and we gave that sum's delta function a Gaussian's standard deviation of 1.4 meV, which is four spacings of the lower half of the modes. The modes have Bose–Einstein statistics, and the structure is frozen at every temperature. Anharmonicity, the long free paths of sound waves, any electrons' heat and a film's interfaces are left out.", "known_error": "It usually reads low, and it failed its check on films. For about 55 bulk oxide glasses at room temperature, it gave a median 0.8 of the measured value, and 0.65 to 1.1 for eight in ten. About a quarter of those were measured as diffusivities, which we multiplied by our own heat capacities. For 19 oxide and nitride films the median was 0.8 too, but that range was 0.5 to 1.6, and it predicted the changes between one laboratory's films no better than assuming none. In–Zn and In–Ga–Zn oxides read 0.45 to 0.75, and no oxide of Hf or Zr could be checked. Other temperatures are nearly unchecked, and the cold values can be much lower still, as Si₃N₄'s was at 100 K.", "at_300_k_w_per_m_k": 0.931, "along_x_y_and_z_at_300_k_w_per_m_k": [0.929, 0.962, 0.901], "by_temperature_w_per_m_k": {"100 K": 0.448, "150 K": 0.638, "200 K": 0.769, "250 K": 0.863, "300 K": 0.931, "400 K": 1.02, "500 K": 1.08, "600 K": 1.11}}, "dielectric_response": {"method": "Perturbation theory in r²SCAN+rVV10 by our DFT code, on a shifted 2×2×2 mesh, with the ions' part from the harmonic modes at Γ. One soft mode can dominate that part in a cell.", "known_error": "These weren't themselves checked against measurements. In 356 oxide cells both constants were a median 2% above those of a method in VASP, whose static constant erred by about 25% against measured oxides. That one was 1.6 to 1.8 times too high for five of nine films with much La or Zr, and only 0.4 to 0.6 of the four highest measured constants, those of Nb₂O₅, SrTa₂O₆, LaLuO₃ and a bismuth borate.", "electronic_dielectric_constant": 3.44, "static_dielectric_constant": 10.4, "mean_born_charges_e": {"Ca": 2.41, "N": -2.33, "O": -2.01, "Si": 3.0}}, "run_times": ["r²SCAN+rVV10 relaxation, perturbation theory with a field and Allen–Feldman sums in our DFT code (102 atoms): 618 s on 16 vCPUs (AMD EPYC)."]}